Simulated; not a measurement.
{"series": "Loss of a proton from Cd(II) with 1 × oxalate, at a net charge of q", "what_changes": "the net charge q, by protons", "about": "These values are gathered from the members' own records, and the series may have further members that aren't given here. A pair of members is compared in the methods that have both. The methods disagree on it if two put it in opposite orders, each by more than any stated margin, and it's otherwise too close to tell if one is within that margin. Signs are counted likewise. A percentage is null where the mean size is within the margin. Agreement between methods doesn't show that they're right.", "quantities": [{"quantity": "pKa, with 12 outer waters", "methods_and_checks": ["Single points in def2-TZVPD and SMD water, with any CCSD(T) in a local approximation (DLPNO) and near its basis limit, on B3LYP-D4's structures and vibrations of the lowest forms that a learned potential proposed, at 25 °C. Any CCSD(T) has ωB97M-V's outer waters. All methods share their arrangements, which scatter by about 6 kJ/mol a solute, so small differences between members may be chance. Against 183 pKa values of complexes and oxoacids that were measured, or follow from measured constants, ωB97M-V's values with 12 outer waters were 1.6 powers of ten off on average (26% of their mean size), with a mean error of −0.3. The other methods' average misses were: PBE0-D3(BJ) 2.2, r²SCAN-D4 2.6, CCSD(T) 2.1 (on 81). Between like-charged cases that differ only in the ion or the ligand, the 1548 changes were off by 55% of their measured mean size, and 90% of the 1221 of a power of ten or more had the right sign. Within one oxidation state, the 563 changes were off by 80% of their measured mean size, and 85% of the 362 of a power of ten or more had the right sign. The check of ωB97M-V, whose marks were 2 powers of ten, 50% and 85%, was missed. "], "members": [{"member": "q = +1", "note": "[Cd(C₂HO₄)(H₂O)₅]⁺ ⇌ [Cd(C₂O₄)(H₂O)₄] + H₂O + H⁺.", "ωB97M-V": 0.4, "PBE0-D3(BJ)": -0.6, "r²SCAN-D4": -1.0, "CCSD(T)": 0.2}, {"member": "q = 0", "note": "[Cd(C₂O₄)(H₂O)₄] ⇌ [Cd(C₂O₄)(OH)(H₂O)₃]⁻ + H⁺.", "ωB97M-V": 10.2, "PBE0-D3(BJ)": 10.1, "r²SCAN-D4": 8.9}], "agreement": {"margin": 0.5, "all methods": {"on_each_member's_sign": {"agree": 1, "disagree": 0, "too_close_to_tell": 1}, "on_each_pair's_order": {"agree": 1, "disagree": 0}}, "PBE0-D3(BJ) against ωB97M-V": {"on_each_member's_sign": {"agree": 1, "disagree": 0, "too_close_to_tell": 1}, "on_each_pair's_order": {"agree": 1, "disagree": 0}, "mean_difference": -0.55, "mean_absolute_difference_as_percent_of_the_mean_size": 10.4, "mean_absolute_difference_in_changes_between_members_as_percent_of_their_mean_size": 9.2}, "r²SCAN-D4 against ωB97M-V": {"on_each_member's_sign": {"agree": 1, "disagree": 0, "too_close_to_tell": 1}, "on_each_pair's_order": {"agree": 1, "disagree": 0}, "mean_difference": -1.35, "mean_absolute_difference_as_percent_of_the_mean_size": 25.5, "mean_absolute_difference_in_changes_between_members_as_percent_of_their_mean_size": 1.0}}}, {"quantity": "pKa, with no outer waters", "methods_and_checks": ["Single points in def2-TZVPD and SMD water, with any CCSD(T) in a local approximation (DLPNO) and near its basis limit, on B3LYP-D4's structures and vibrations of the lowest forms that a learned potential proposed, at 25 °C. Each species' form was chosen by ωB97M-V, allowing for outer waters, and so needn't be its lowest without them, or in another method. Against 184 pKa values of complexes and oxoacids that were measured, or follow from measured constants, ωB97M-V's values with no outer waters were 3.7 powers of ten off on average (61% of their mean size), with a mean error of −1.6. The other methods' average misses were: PBE0-D3(BJ) 3.7, r²SCAN-D4 3.6, LC-ωPBE-D3(BJ) 3.8, CCSD(T) 4.3 (on 98). Between like-charged cases that differ only in the ion or the ligand, the 1583 changes were off by 91% of their measured mean size, and 87% of the 1256 of a power of ten or more had the right sign. Within one oxidation state, the 564 changes were off by 118% of their measured mean size, and 85% of the 363 of a power of ten or more had the right sign. The check of ωB97M-V, whose marks were 2 powers of ten, 50% and 85%, was missed. "], "members": [{"member": "q = +1", "note": "[Cd(C₂HO₄)(H₂O)₅]⁺ ⇌ [Cd(C₂O₄)(H₂O)₄] + H₂O + H⁺.", "ωB97M-V": -1.1, "PBE0-D3(BJ)": 1.9, "r²SCAN-D4": 1.2, "LC-ωPBE-D3(BJ)": 0.9, "CCSD(T)": 0.3}, {"member": "q = 0", "note": "[Cd(C₂O₄)(H₂O)₄] ⇌ [Cd(C₂O₄)(OH)(H₂O)₂]⁻ + H₂O + H⁺.", "ωB97M-V": 9.2, "PBE0-D3(BJ)": 11.2, "r²SCAN-D4": 10.8, "LC-ωPBE-D3(BJ)": 11.3, "CCSD(T)": 10.7}], "agreement": {"margin": 0.5, "all methods": {"on_each_member's_sign": {"agree": 1, "disagree": 1}, "on_each_pair's_order": {"agree": 1, "disagree": 0}}, "PBE0-D3(BJ) against ωB97M-V": {"on_each_member's_sign": {"agree": 1, "disagree": 1}, "on_each_pair's_order": {"agree": 1, "disagree": 0}, "mean_difference": 2.5, "mean_absolute_difference_as_percent_of_the_mean_size": 48.5, "mean_absolute_difference_in_changes_between_members_as_percent_of_their_mean_size": 9.7}, "r²SCAN-D4 against ωB97M-V": {"on_each_member's_sign": {"agree": 1, "disagree": 1}, "on_each_pair's_order": {"agree": 1, "disagree": 0}, "mean_difference": 1.95, "mean_absolute_difference_as_percent_of_the_mean_size": 37.9, "mean_absolute_difference_in_changes_between_members_as_percent_of_their_mean_size": 6.8}, "LC-ωPBE-D3(BJ) against ωB97M-V": {"on_each_member's_sign": {"agree": 1, "disagree": 1}, "on_each_pair's_order": {"agree": 1, "disagree": 0}, "mean_difference": 2.05, "mean_absolute_difference_as_percent_of_the_mean_size": 39.8, "mean_absolute_difference_in_changes_between_members_as_percent_of_their_mean_size": 1.0}, "CCSD(T) against ωB97M-V": {"on_each_member's_sign": {"agree": 1, "disagree": 0, "too_close_to_tell": 1}, "on_each_pair's_order": {"agree": 1, "disagree": 0}, "mean_difference": 1.45, "mean_absolute_difference_as_percent_of_the_mean_size": 28.2, "mean_absolute_difference_in_changes_between_members_as_percent_of_their_mean_size": 1.0}}}]}